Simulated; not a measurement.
{"formula": "Y6SnP2Se3", "space_group": "C2/m", "property": "Bader charges", "method": {"name": "r²SCAN, with Bader's analysis of the density", "program": "our DFT code", "known_error": "In our tests on over 100 crystals, our DFT code's and VASP's mean charges of an element differed by 0.01 e in the median, and by about 0.3 e at most, in perchlorates, where our DFT code's match a calculation with all the electrons."}, "notes": ["Sites are numbered by element in the order of the structure's list, and are given only where an element's atoms differ by 0.05 e or more.", "A Bader charge is not an oxidation state: in a salt it's usually smaller, and in an alloy it also counts how the atoms share the space.", "Our own script averages the atoms' charges, and gives any maximum of the density on a bond between two like atoms of a non-metal or metalloid to those atoms.", "Electrons between the atoms, as in an electride, count as an atom's unless the density has a maximum there.", "The values leave out spin–orbit coupling."], "structure": {"cell": {"a": 17.981, "b": 4.101, "c": 8.288, "beta": 103.48}, "sites": [["Y", "4i", 0.1691, 0, 0.1016], ["Y", "4i", 0.1724, 0, 0.5726], ["Y", "4i", 0.4942, 0, 0.7419], ["Sn", "2a", 0, 0, 0], ["P", "4i", 0.3316, 0, 0.6631], ["Se", "2c", 0, 0, 0.5], ["Se", "4i", 0.334, 0, 0.1682]], "relaxed_in": "r²SCAN", "starting_structure": "a calculated one from the Alexandria database"}, "values": {"mean_charges_e": {"Y": 1.77, "Sn": -1.94, "P": -2.04, "Se": -1.52}, "charges_of_unlike_sites_e": {"Y1": 1.78, "Y2": 1.8, "Y3": 1.72}, "mean_basin_volumes_Å3": {"Y": 16.0, "Sn": 38.5, "P": 31.8, "Se": 33.0}}, "ground_state": {"method": "r²SCAN", "program": "our DFT code", "energy_above_hull_meV_per_atom": 30, "magnetic_order": "none"}, "run_times": {"this_property": ["Our DFT code, r²SCAN single point with Bader charges (12 atoms, 288 k-points): 15 s on 16 vCPUs (AMD EPYC)."]}}